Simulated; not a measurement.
{"series": "Splitting the dimer of M(CO)4, in the gas", "what_changes": "the central atom, M", "about": "These values are gathered from the members' own records, and the series may have further members that aren't given here. A pair of members is compared in the methods that have both. The methods disagree on it if two put it in opposite orders, each by more than any stated margin, and it's otherwise too close to tell if one is within that margin. Signs are counted likewise. A percentage is null where the mean size is within the margin. Agreement between methods doesn't show that they're right.", "quantities": [{"quantity": "the reaction's enthalpy at 298 K, in kJ/mol", "methods_and_checks": ["Single points, in Gaussian bases, on PBE0-D3(BJ) structures, with shared vibrational and spin–orbit terms. CCSD(T) is in a triple-zeta basis, with MP2's correction to quadruple zeta. A member may never have been made. The check that follows covers only the members that are marked as within it. On 20 measured enthalpies of splitting dimers (halides of Li, Na, K, Al, Ga, In, Sn and Fe, and Al2Me6), ωB97M-V is off by a mean of 5 kJ/mol (3.1%), and passes the marks that were set beforehand."], "members": [{"member": "Co(CO)4", "note": "The dimer is held by a bond between its centres, with no bridge. ωB97M-V's reaction energy is 63 kJ/mol below CCSD(T)'s 133 (both electronic), so the main value is unsure. CCSD(T) is unsure for Co2(CO)8, whose T1 diagnostic is 0.051. Its own record has more doubts.", "ωB97M-V": 59.0, "PBE0-D3(BJ)": 83.8, "r²SCAN-D4": 121.9, "ωB97M(2)": 242.6, "CCSD(T)": 122.2}, {"member": "Rh(CO)4", "note": "The dimer is held by a bond between its centres, with no bridge. ωB97M-V's reaction energy is 25 kJ/mol below CCSD(T)'s 189 (both electronic), so the main value is unsure. Its own record has more doubts.", "ωB97M-V": 156.7, "PBE0-D3(BJ)": 156.6, "r²SCAN-D4": 161.1, "ωB97M(2)": 197.5, "CCSD(T)": 182.0}, {"member": "Ir(CO)4", "note": "The dimer is held by a bond between its centres, with no bridge.", "ωB97M-V": 188.3, "PBE0-D3(BJ)": 180.0, "r²SCAN-D4": 171.0, "ωB97M(2)": 221.5, "CCSD(T)": 198.0}], "agreement": {"margin": 4.0, "all methods": {"on_each_member's_sign": {"agree": 3, "disagree": 0}, "on_each_pair's_order": {"agree": 1, "disagree": 2}}, "PBE0-D3(BJ) against ωB97M-V": {"on_each_member's_sign": {"agree": 3, "disagree": 0}, "on_each_pair's_order": {"agree": 3, "disagree": 0}, "mean_difference": 5.47, "mean_absolute_difference_as_percent_of_the_mean_size": 8.2, "mean_absolute_difference_in_changes_between_members_as_percent_of_their_mean_size": 25.6}, "r²SCAN-D4 against ωB97M-V": {"on_each_member's_sign": {"agree": 3, "disagree": 0}, "on_each_pair's_order": {"agree": 3, "disagree": 0}, "mean_difference": 16.7, "mean_absolute_difference_as_percent_of_the_mean_size": 20.9, "mean_absolute_difference_in_changes_between_members_as_percent_of_their_mean_size": 62.0}, "ωB97M(2) against ωB97M-V": {"on_each_member's_sign": {"agree": 3, "disagree": 0}, "on_each_pair's_order": {"agree": 1, "disagree": 2}, "mean_difference": 85.9, "mean_absolute_difference_as_percent_of_the_mean_size": 63.8, "mean_absolute_difference_in_changes_between_members_as_percent_of_their_mean_size": 116.3}, "CCSD(T) against ωB97M-V": {"on_each_member's_sign": {"agree": 3, "disagree": 0}, "on_each_pair's_order": {"agree": 3, "disagree": 0}, "mean_difference": 32.7, "mean_absolute_difference_as_percent_of_the_mean_size": 24.3, "mean_absolute_difference_in_changes_between_members_as_percent_of_their_mean_size": 41.4}}}]}